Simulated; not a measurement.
{"formula": "Ni2Pt2GeSi", "space_group": "P4mm", "property": "optical response and colour of a metal", "method": {"name": "r²SCAN", "program": "dft", "known_error": "In our tests on 21 metals, its reflectance near 633 nm missed the measured one by 4 percentage points in the median, but by 19 to 28 in copper, TiN and AuAl₂, and in an earlier test by 38 in VN."}, "notes": ["The spectrum is that of independent particles, without local fields or spin–orbit coupling. The free electrons' damping isn't calculated, but taken as 0.1 eV. The transitions between bands are smeared by 0.1 eV, and their lifetimes, which would smooth peaks and dips, are left out.", "A reflectance is a flat surface's at normal incidence, and the colour is that of its mirror reflection in daylight. They and ε are means over polarisations. The film is free-standing and has that mean ε, and the sunlight is AM1.5G. The sphere is far smaller than the wavelength, and a value for a range is a mean over photon energy.", "The lowest plasmon is taken as the first energy at which ε₁ rises through zero with an ε₂ under 2, or under 5 if that zero is sharp. The strongest peak of energy loss can lie far higher. Over 8 eV ε₁ often grazes zero, so the plasmon can be many eV wide, and another zero could have counted. Its energy hasn't been tested against measurement."], "structure": {"cell": {"a": 3.592, "c": 6.096}, "sites": [["Ni", "2c", 0.5, 0, 0], ["Pt", "1a", 0, 0, 0.3446], ["Pt", "1b", 0.5, 0.5, 0.6205], ["Ge", "1a", 0, 0, 0.7462], ["Si", "1b", 0.5, 0.5, 0.2356]], "relaxed_in": "r²SCAN", "starting_structure": "a calculated one from the Open Quantum Materials Database"}, "values": {"unscreened_plasma_energy_of_free_electrons_eV": 3.63, "least_unscreened_plasma_energy_over_polarisations_eV": 3.26, "polarisation_of_plasmon_and_onset": "across c", "lowest_plasmon_eV": 18.82, "interband_onset_eV": null, "reflectance_percent": {"450 nm": 46, "550 nm": 51, "633 nm": 53, "650 nm": 52}, "permittivity_at_633_nm": {"ε1": 1.2, "ε2": 21}, "interband_ε2": {"0.5 eV": 32, "0.75 eV": 26, "1 eV": 30, "1.25 eV": 33, "1.5 eV": 32, "2 eV": 20, "3 eV": 14, "5 eV": 11}, "colour_CIELAB": {"L*": 76, "a*": 1, "b*": 5, "C*": 5}, "sunlight_absorbed_by_an_opaque_piece_percent": 46, "daylight_through_a_10_nm_film_percent": 27, "width_of_hyperbolic_range_eV": 0.0, "absorption_of_a_small_sphere_in_water_um2_per_um3": {"400 to 700 nm": 15, "700 to 1350 nm": 4.7}, "mean_interband_ε2_from_800_to_2500_nm": 30}, "ground_state": {"method": "r²SCAN", "program": "dft", "energy_above_hull_meV_per_atom": 5, "magnetic_order": "none"}, "notes_on_the_results": {"notes": ["The free electrons' plasma energy is 3.63 eV (3.8 across c and 3.3 along c). The plasmon is given for light polarised across c, where the crystal conducts best. That polarisation's ε₁ first rises through zero at 0.78 eV, but with an ε₂ of 31 that is too damped to count as a plasmon. The lowest zero that is sharp, or has little loss, is the plasmon at 18.82 eV.", "Up to 8 eV, the mean ε₂ of the transitions between bands has local peaks of 33 at 0.5 eV and 33 at 1.2 eV. For light polarised across c, the ε₂ of the transitions between bands is already over 1 at 0.3 eV, the lowest energy that is looked at, so no onset is given. A clear window, in which it stays under 1 just above the plasmon, is looked for only where the plasmon lies under 5 eV.", "At 633 nm, by axis, ε is 5.4 + 17i across c and −7.2 + 28i along c. Depending on the polarisation, it reflects 47% across c and 64% along c, a contrast of 17 points.", "The absorption of a small sphere of it in water has no strong, clear peak between 0.5 and 5 eV, but rises to 45 μm² per μm³ by 5 eV. The sphere's plasmon needs ε₁ near −3.5 and a small ε₂.", "From 1.56 eV to 2.89 eV, ε₁ is negative for one polarisation and positive for another, and that is the widest of several such stretches. But to count as hyperbolic it has to be larger in size than ε₂ in both, and no such range is 0.05 eV wide. Within that stretch it comes nearest at 2.39 eV, where ε is 6.2 + 14i across c and −6.2 + 14i along c."]}, "run_times": {"this_property": ["r²SCAN single point with independent-particle optics (6 atoms, 720 k-points, 180-point k-mesh for the optics, 92 bands, k·p interpolation between the k-points): 56 s on 4 vCPUs (AMD EPYC)."]}}